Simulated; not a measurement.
{"formula": "Ca2BeSi2O7", "space_group": "P-42_1m", "property": "refractive index and optical absorption", "method": {"name": "r²SCAN by independent particles, moved to HSE06's gap, without excitons, local fields, phonons or spin–orbit coupling", "program": "dft", "known_error": "In our tests on 54 crystals with direct gaps over 1.2 eV, it missed the refractive index measured below the gap by 3% on average, while Abbe numbers were about a quarter too high, and absorption near the edge was often only half the measured."}, "notes": ["The onsets share the error of HSE06's gap. In our tests on 19 crystals other than halides to which it gave over 6 eV, HSE06 missed the measured gap, mostly an edge of absorption, by 0.65 eV on average, and was usually too narrow.", "The remaining notes are on the crystal's structure and ground state.", "The gap in r²SCAN is typically 20 to 30% too narrow, by our tests."], "values": {"refractive_index_at_long_wavelengths": 1.66, "electronic_permittivity": 2.77, "refractive_index_at_589_nm": 1.68, "refractive_index_at_589_nm_by_polarisation": {"across c": 1.67, "along c": 1.69}, "birefringence_at_long_wavelengths": 0.019, "birefringence_at_589_nm": 0.019, "abbe_number": 72, "onset_of_direct_absorption_at_1_per_μm_eV": 7.42, "onset_above_band_gap_eV": 0.53, "onset_of_direct_absorption_at_10_per_μm_eV": 8.12, "direct_absorption_at_589_nm_per_μm": 0, "efficiency_of_an_ideal_solar_cell_0.5_μm_thick_by_direct_absorption_percent": 0.0}, "measured": ["Measured: refractive index 1.664 (gugiaite, at 589 nm, single value).", "Measured: refractive index 1.664 (gugiaite, at 589 nm, in the basal plane).", "Measured: refractive index 1.672 (gugiaite, at 589 nm, along c)."], "structure": {"cell": {"a": 7.411, "c": 4.984}, "sites": [["Ca", "4e", 0.164, 0.664, 0.4872], ["Be", "2a", 0, 0, 0], ["Si", "4e", 0.3526, 0.8526, 0.0397], ["O", "2c", 0, 0.5, 0.8338], ["O", "4e", 0.3598, 0.8598, 0.7185], ["O", "8f", 0.0863, 0.1647, 0.8185]], "relaxed_in": "r²SCAN", "starting_structure": "a measured one from the Crystallography Open Database"}, "ground_state": {"method": "r²SCAN", "program": "dft", "energy_above_hull_meV_per_atom": 0, "magnetic_order": "none"}, "notes_on_the_results": {"notes": ["Every transition is moved up by 1.09 eV, which makes the least direct gap 7.16 eV, as in HSE06. The band gap in HSE06 is 6.89 eV, and without phonons nothing is absorbed between the two.", "The transition across r²SCAN's least direct gap, at Γ, is weak: its Kane energy 2|p|²/m is 0.73 eV, as a mean over polarisations (1.1 across c and 0.00 along c). That is summed over the 2 transitions within about 0.03 eV of the lowest. The first transition at that point whose mean Kane energy is 1 eV or more lies 0.29 eV higher.", "Some polarisation reaches 1 per μm at 7.38 eV, and at 7.73 eV all of them do, a spread of 0.35 eV. By axis, it is first reached at 7.38 eV across c and 7.73 eV along c.", "Up to 14 eV, the mean ε₂, smoothed, has a peak of 3.9 at 10.4 eV."]}, "run_times": {"this_property": ["HSE06 single point with band energies (24 atoms, 36 k-points, bands at 5 k-points): 28 s on 16 vCPUs (AMD EPYC).", "r²SCAN single point with independent-particle optics, 2 runs (24 atoms, 72 k-points): 26 s (1 k-point for the optics, 65 empty bands) and 5.0 min (88 empty bands) on 4 vCPUs (AMD EPYC).", "Together these used 29 vCPU-minutes."]}}